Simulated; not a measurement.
{"material": "Ta₅Si₃ on InGaP₂(001)", "family": "metallic compounds on III–V and II–VI semiconductors", "design": {"semiconductor": "InGaP2", "face": "(001)", "contact": "Ta5Si3"}, "name": "Ta₅Si₃ on InGaP₂(001)", "semiconductor": "InGaP2", "semiconductor_face": "(001)", "contact": "Ta5Si3", "contact_structure": "relaxed from COD 1528331", "contact_space_group": "I4/mcm", "spin": "none, so any magnetic order is left out", "terminating_element": null, "segregated_element": null, "method": "Periodic cells of alternating semiconductor and contact, each with two interfaces and its own orientation of the contact, which takes the strain. The learned potential PET-MAD chose each cell's endings and arrangement. Our DFT code then relaxed all but the semiconductor's middle in r²SCAN (PAW, 480 eV). A barrier joins r²SCAN's Fermi level to the bulk's HSE06 band edges through the electrostatic potential in that middle, with spin–orbit coupling in the valence edge. It and the interface energy are means of the cell's two interfaces. The interface energy is against the bulk semiconductor and the strained contact, whose strain energy is the learned potential's, at the chemical potentials given, which are in the middle of any range that is left free, and against the pure element for any added atoms. That with no reservoir has each cell at the potentials that favour it least, of those that the two crystals allow with the difference between the two mixed elements held as given. A relaxation has settled once its forces are under 0.12 eV/Å and the next step promises under 0.03 eV, or once they are under 0.35 eV/Å and two steps have gained under 0.03 eV.", "check_against_measurements": {"summary": "This method failed its comparison with measurements on such contacts. Against 47 published barriers of cleanly laid contacts on III–V crystals, nearly all pure metals and two on an antimony-covered face, it was 0.30 eV off (root mean square), and 0.19 eV too low on average. The difference between two contacts on one crystal was 0.22 eV off, which is worse than the 0.17 eV of predicting none, though the difference between two semiconductors under one metal did beat that. These compounds, the ordered alloys and interface energies are unchecked. So these values are this method's, and aren't known to be a real contact's.", "properties": {}}, "notes": ["with one cell, the barrier is that of the arrangement found, and another search could give a different one", "every interface is clean and at 0 K; the search lets the outer 3 to 4 Å of each crystal mix, which for a reactive metal can take up most or all of the contact, as that may be only 11 Å thick", "the search is short and can miss the lowest arrangement, and the barriers have no image lowering or band bending", "the k-mesh is shifted to leave out the zone's centre, so states at a band's very edge aren't sampled; a negative barrier means that the Fermi level lies in the band, and its size is rough", "VASP supplied the band edges' small steps from the k-mesh to the true extrema, and the spin–orbit shift", "the two mixed elements' chemical potentials differ as the energies of formation of InP and GaP do, or as nearly as the contact allows", "InGaP₂ is an ordered crystal, which stands for the alloy with equal parts"], "caution": "Some of these results are doubtful; see the notes after them.", "electron_barrier_eV": 0.52, "hole_barrier_eV": 1.22, "hse06_band_gap_eV": 1.73, "interface_energy_J_per_m2": 0.88, "interface_energy_with_no_reservoir_J_per_m2": 1.63, "values_are": "means over the cells", "cells_without_a_result": 0, "barrier_standard_error_eV": 0.14, "barrier_standard_error_is": "from the 0.14 eV by which such a contact's cells usually scatter", "chemical_potentials_against_the_elements_eV": {"In": -0.35, "Ga": -0.64, "P": -0.35, "Ta": -0.53, "Si": -0.89}, "cells": [{"contact_face": "(001)", "contact_strains_percent": [-3.1, -3.1], "area_angstrom2": 80.1, "formula": "Ga20In20P47Si28Ta56", "electron_barrier_eV": 0.52, "hole_barrier_eV": 1.22, "interface_energy_J_per_m2": 0.88, "k_mesh": [4, 4, 1], "largest_force_eV_per_angstrom": 0.1, "relaxation_settled": true, "thickest_mixed_layer_angstrom": 0.0, "contact_atoms": 84, "contact_atoms_over_3.6_angstrom_from_the_semiconductors": 63, "structure_from_the_learned_potential": {"lattice_angstrom": [[4.002, 8.004, 0.0], [-8.004, 4.002, 0.0], [2.104, -4.094, 40.919]], "species": ["Ta", "Ta", "Ta", "Ta", "Ta", "Ta", "Ta", "Ta", "Si", "Si", "Si", "Si", "Ta", "Ta", "Ta", "Ta", "Ta", "Ta", "Ta", "Ta", "P", "P", "P", "P", "P", "P", "In", "In", "In", "In", "In", "P", "P", "P", "P", "P", "Ga", "Ga", "Ga", "Ga", "Ga", "P", "P", "P", "P", "P", "In", "In", "In", "In", "In", "P", "P", "P", "P", "P", "Ga", "Ga", "Ga", "Ga", "Ga", "P", "P", "P", "P", "P", "In", "In", "In", "In", "In", "P", "P", "P", "P", "P", "Ga", "Ga", "Ga", "Ga", "Ga", "P", "P", "P", "P", "P", "In", "In", "In", "In", "In", "P", "P", "P", "P", "P", "Ga", "Ga", "Ga", "Ga", "Ga", "P", "P", "P", "P", "P", "P", "Ta", "Ta", "Ta", "Ta", "Ta", "Ta", "Ta", "Ta", "Si", "Si", "Si", "Si", "Ta", "Ta", "Ta", "Ta", "Ta", "Ta", "Ta", "Ta", "Si", "Si", "Si", "Si", "Si", "Si", "Si", "Si", "Ta", "Ta", "Ta", "Ta", "Ta", "Ta", "Ta", "Ta", "Ta", "Ta", "Ta", "Ta", "Si", "Si", "Si", "Si", "Ta", "Ta", "Ta", "Ta", "Ta", "Ta", "Ta", "Ta", "Si", "Si", "Si", "Si", "Si", "Si", "Si", "Si", "Ta", "Ta", "Ta", "Ta"], "cartesian_positions_angstrom": [[-0.446, 6.384, -15.756], [-3.751, 9.766, -15.734], [-3.799, 6.385, -15.706], [1.589, 3.714, -15.701], [2.234, 8.45, -15.703], [-1.75, 3.764, -15.683], [-0.4, 9.744, -15.692], [-6.442, 4.38, -15.667], [1.908, 6.083, -14.725], [-2.118, 8.069, -14.699], [-4.112, 4.05, -14.439], [-0.072, 2.092, -14.438], [3.629, 7.696, -13.365], [0.154, 7.687, -13.364], [-2.403, 5.724, -13.351], [-4.448, 8.468, -13.318], [-2.4, 2.468, -13.276], [0.341, 4.474, -13.254], [-5.779, 5.724, -13.248], [-1.709, 10.267, -13.173], [1.92, 6.304, -12.217], [-2.265, 7.924, -12.148], [0.268, 9.319, -11.603], [-6.687, 3.966, -11.574], [-1.506, 4.201, -11.565], [-5.988, 7.575, -11.526], [-1.912, 9.871, -9.992], [-2.011, 6.285, -9.985], [-1.984, 2.214, -9.917], [-5.983, 5.723, -9.803], [2.013, 5.668, -9.789], [-3.93, 9.949, -8.379], [-0.032, 6.041, -8.361], [-3.951, 5.972, -8.346], [-0.024, 1.973, -8.351], [-3.985, 2.108, -8.297], [-3.989, 4.026, -6.953], [-3.993, 7.988, -7.026], [-0.016, -0.038, -7.043], [-0.018, 4.018, -7.04], [0.028, 8.06, -7.041], [-6.024, 4.011, -5.724], [1.997, 4.003, -5.749], [2.007, 7.994, -5.73], [-1.982, 4.003, -5.703], [-1.984, 7.999, -5.74], [-2.001, 10.005, -4.164], [-6.003, 6.003, -4.164], [2.001, 6.003, -4.164], [-2.001, 2.001, -4.164], [-2.001, 6.003, -4.164], [0.0, 10.005, -2.616], [-4.002, 6.003, -2.616], [-4.002, 10.005, -2.616], [0.0, 2.001, -2.616], [0.0, 6.003, -2.616], [-4.002, 4.002, -1.308], [-4.002, 8.004, -1.308], [0.0, 0.0, -1.308], [0.0, 4.002, -1.308], [0.0, 8.004, -1.308], [-6.003, 4.002, 0.0], [2.001, 4.002, 0.0], [2.001, 8.004, 0.0], [-2.001, 4.002, 0.0], [-2.001, 8.004, 0.0], [-2.001, 10.005, 1.549], [-6.003, 6.003, 1.549], [2.001, 6.003, 1.549], [-2.001, 2.001, 1.549], [-2.001, 6.003, 1.549], [0.0, 10.005, 3.098], [-4.002, 6.003, 3.098], [-4.002, 10.005, 3.098], [0.0, 2.001, 3.098], [0.0, 6.003, 3.098], [-4.002, 4.002, 4.406], [-4.002, 8.004, 4.406], [0.0, 0.0, 4.406], [0.0, 4.002, 4.406], [0.0, 8.004, 4.406], [-6.008, 4.005, 5.709], [1.996, 3.997, 5.723], [2.002, 7.998, 5.736], [-1.995, 3.996, 5.722], [-1.996, 7.992, 5.708], [-2.004, 10.001, 7.223], [-1.937, 6.001, 7.259], [-6.069, 5.996, 7.262], [-2.037, 2.007, 7.272], [2.033, 5.988, 7.274], [-4.003, 5.99, 8.716], [-0.047, 9.963, 8.825], [-3.959, 10.02, 8.83], [-0.057, 2.002, 8.864], [0.052, 5.979, 8.863], [-4.057, 4.017, 10.002], [-3.944, 7.958, 10.009], [3.965, 8.002, 10.172], [0.031, 7.982, 10.171], [0.001, 3.99, 10.215], [-5.995, 4.705, 11.355], [-2.009, 7.266, 11.362], [-5.826, 8.054, 11.414], [-2.178, 3.912, 11.416], [2.007, 7.98, 11.849], [-2.0, 9.99, 12.033], [-0.322, 8.352, 13.049], [-3.673, 11.622, 13.06], [-4.331, 3.609, 13.072], [-3.666, 8.355, 13.076], [-1.643, 5.664, 13.133], [-6.349, 6.304, 13.135], [1.663, 5.729, 13.14], [-1.657, 2.236, 13.14], [-3.994, 5.983, 14.259], [0.005, 3.981, 14.314], [-1.996, 9.984, 14.439], [2.003, 7.985, 14.49], [-5.667, 4.329, 15.495], [-2.327, 7.64, 15.499], [0.336, 9.681, 15.513], [-4.33, 10.291, 15.514], [-2.344, 4.296, 15.517], [-5.649, 7.669, 15.517], [-0.303, 1.64, 15.538], [0.311, 6.324, 15.54], [-4.036, 3.502, 17.345], [1.973, 5.5, 17.346], [-0.484, 8.021, 17.344], [-6.477, 6.018, 17.344], [-7.513, 3.943, 17.343], [-1.521, 5.946, 17.345], [-3.959, 8.463, 17.345], [-1.964, 2.464, 17.346], [-1.996, 9.985, 17.338], [0.005, 3.982, 17.324], [-3.998, 5.982, 17.324], [2.005, 7.983, 17.347], [-4.334, 10.307, 19.164], [-2.336, 4.305, 19.162], [-2.319, 7.644, 19.166], [-0.317, 1.643, 19.159], [-5.675, 4.322, 19.166], [0.326, 6.321, 19.16], [0.343, 9.662, 19.166], [-5.657, 7.66, 19.163], [-1.995, 9.984, 20.36], [0.006, 3.981, 20.364], [-3.996, 5.982, 20.366], [2.006, 7.983, 20.358], [-1.655, 5.659, 21.565], [-3.656, 11.663, 21.558], [-3.672, 8.327, 21.564], [-1.676, 2.316, 21.562], [-4.318, 3.636, 21.563], [1.688, 5.647, 21.563], [-6.337, 6.307, 21.565], [-0.334, 8.304, 21.561], [-2.025, 7.508, 23.381], [-0.036, 1.49, 23.373], [-2.482, 4.005, 23.379], [-4.475, 10.032, 23.387], [-5.51, 7.958, 23.377], [-3.522, 1.929, 23.388], [-5.961, 4.455, 23.378], [0.048, 6.467, 23.385], [-3.994, 5.983, 23.374], [2.006, 7.981, 23.411], [-1.994, 9.983, 23.406], [0.005, 3.978, 23.377]]}, "structure_relaxed_in_r2scan": {"lattice_angstrom": [[4.002, 8.004, 0.0], [-8.004, 4.002, 0.0], [2.13, -4.087, 41.002]], "species": ["Ta", "Ta", "Ta", "Ta", "Ta", "Ta", "Ta", "Ta", "Si", "Si", "Si", "Si", "Ta", "Ta", "Ta", "Ta", "Ta", "Ta", "Ta", "Ta", "P", "P", "P", "P", "P", "P", "In", "In", "In", "In", "In", "P", "P", "P", "P", "P", "Ga", "Ga", "Ga", "Ga", "Ga", "P", "P", "P", "P", "P", "In", "In", "In", "In", "In", "P", "P", "P", "P", "P", "Ga", "Ga", "Ga", "Ga", "Ga", "P", "P", "P", "P", "P", "In", "In", "In", "In", "In", "P", "P", "P", "P", "P", "Ga", "Ga", "Ga", "Ga", "Ga", "P", "P", "P", "P", "P", "In", "In", "In", "In", "In", "P", "P", "P", "P", "P", "Ga", "Ga", "Ga", "Ga", "Ga", "P", "P", "P", "P", "P", "P", "Ta", "Ta", "Ta", "Ta", "Ta", "Ta", "Ta", "Ta", "Si", "Si", "Si", "Si", "Ta", "Ta", "Ta", "Ta", "Ta", "Ta", "Ta", "Ta", "Si", "Si", "Si", "Si", "Si", "Si", "Si", "Si", "Ta", "Ta", "Ta", "Ta", "Ta", "Ta", "Ta", "Ta", "Ta", "Ta", "Ta", "Ta", "Si", "Si", "Si", "Si", "Ta", "Ta", "Ta", "Ta", "Ta", "Ta", "Ta", "Ta", "Si", "Si", "Si", "Si", "Si", "Si", "Si", "Si", "Ta", "Ta", "Ta", "Ta"], "cartesian_positions_angstrom": [[-0.47, 6.376, -15.766], [-3.776, 9.747, -15.777], [-3.814, 6.385, -15.723], [1.549, 3.707, -15.714], [2.217, 8.443, -15.726], [-1.78, 3.744, -15.692], [-0.426, 9.752, -15.706], [-6.46, 4.377, -15.669], [1.892, 6.078, -14.727], [-2.137, 8.071, -14.698], [-4.142, 4.057, -14.435], [-0.115, 2.085, -14.428], [3.63, 7.658, -13.408], [0.161, 7.698, -13.392], [-2.423, 5.75, -13.394], [-4.446, 8.463, -13.338], [-2.434, 2.48, -13.26], [0.31, 4.458, -13.278], [-5.803, 5.718, -13.232], [-1.729, 10.253, -13.177], [1.924, 6.284, -12.203], [-2.218, 7.913, -12.123], [0.306, 9.25, -11.558], [-6.713, 3.963, -11.573], [-1.54, 4.213, -11.579], [-5.978, 7.597, -11.542], [-1.875, 9.912, -10.011], [-2.016, 6.259, -9.995], [-1.985, 2.243, -9.912], [-5.978, 5.711, -9.837], [2.027, 5.701, -9.765], [-3.898, 9.943, -8.38], [-0.036, 6.035, -8.352], [-3.962, 5.96, -8.342], [-0.009, 1.98, -8.357], [-3.975, 2.108, -8.276], [-3.993, 4.027, -6.949], [-3.988, 7.978, -7.034], [-0.008, -0.034, -7.052], [-0.014, 4.015, -7.04], [0.032, 8.048, -7.04], [-6.026, 4.013, -5.709], [2.002, 4.003, -5.736], [2.014, 7.997, -5.722], [-1.981, 4.004, -5.692], [-1.983, 7.999, -5.727], [-2.001, 10.005, -4.164], [-6.003, 6.003, -4.164], [2.001, 6.003, -4.164], [-2.001, 2.001, -4.164], [-2.001, 6.003, -4.164], [0.0, 10.005, -2.616], [-4.002, 6.003, -2.616], [-4.002, 10.005, -2.616], [0.0, 2.001, -2.616], [0.0, 6.003, -2.616], [-4.002, 4.002, -1.308], [-4.002, 8.004, -1.308], [0.0, 0.0, -1.308], [0.0, 4.002, -1.308], [0.0, 8.004, -1.308], [-6.003, 4.002, 0.0], [2.001, 4.002, 0.0], [2.001, 8.004, 0.0], [-2.001, 4.002, 0.0], [-2.001, 8.004, 0.0], [-2.001, 10.005, 1.549], [-6.003, 6.003, 1.549], [2.001, 6.003, 1.549], [-2.001, 2.001, 1.549], [-2.001, 6.003, 1.549], [0.0, 10.005, 3.098], [-4.002, 6.003, 3.098], [-4.002, 10.005, 3.098], [0.0, 2.001, 3.098], [0.0, 6.003, 3.098], [-4.002, 4.002, 4.406], [-4.002, 8.004, 4.406], [0.0, 0.0, 4.406], [0.0, 4.002, 4.406], [0.0, 8.004, 4.406], [-6.007, 4.007, 5.699], [1.998, 3.994, 5.713], [2.002, 8.001, 5.721], [-1.997, 4.002, 5.712], [-1.998, 7.993, 5.699], [-2.001, 10.001, 7.221], [-1.947, 6.004, 7.264], [-6.056, 5.993, 7.266], [-2.036, 2.009, 7.27], [2.038, 5.988, 7.268], [-4.0, 5.992, 8.735], [-0.046, 9.994, 8.816], [-3.956, 9.999, 8.817], [-0.055, 1.99, 8.84], [0.058, 6.006, 8.836], [-4.049, 4.016, 10.038], [-3.948, 7.969, 10.035], [3.964, 7.988, 10.138], [0.03, 8.005, 10.142], [0.002, 4.001, 10.161], [-6.027, 4.739, 11.307], [-1.982, 7.233, 11.308], [-5.868, 8.072, 11.414], [-2.124, 3.896, 11.414], [2.008, 7.989, 11.856], [-2.001, 9.989, 11.997], [-0.294, 8.3, 13.062], [-3.701, 11.678, 13.067], [-4.379, 3.639, 13.035], [-3.627, 8.335, 13.039], [-1.656, 5.693, 13.126], [-6.34, 6.28, 13.126], [1.699, 5.733, 13.195], [-1.711, 2.239, 13.205], [-4.0, 5.985, 14.261], [0.002, 3.984, 14.274], [-2.0, 9.987, 14.384], [2.004, 7.984, 14.522], [-5.663, 4.326, 15.48], [-2.337, 7.644, 15.483], [0.323, 9.68, 15.509], [-4.319, 10.299, 15.515], [-2.339, 4.309, 15.509], [-5.66, 7.666, 15.505], [-0.305, 1.651, 15.535], [0.309, 6.315, 15.535], [-4.037, 3.509, 17.346], [1.968, 5.498, 17.353], [-0.485, 8.024, 17.352], [-6.473, 6.024, 17.348], [-7.512, 3.947, 17.352], [-1.526, 5.948, 17.347], [-3.96, 8.463, 17.345], [-1.963, 2.469, 17.354], [-1.996, 9.987, 17.353], [0.002, 3.984, 17.365], [-3.999, 5.987, 17.36], [2.005, 7.985, 17.363], [-4.336, 10.3, 19.185], [-2.338, 4.305, 19.195], [-2.316, 7.645, 19.189], [-0.312, 1.642, 19.186], [-5.681, 4.324, 19.187], [0.321, 6.326, 19.182], [0.341, 9.673, 19.185], [-5.656, 7.665, 19.195], [-1.997, 9.988, 20.394], [0.004, 3.983, 20.402], [-3.998, 5.985, 20.402], [2.005, 7.985, 20.382], [-1.654, 5.672, 21.608], [-3.662, 11.667, 21.596], [-3.676, 8.333, 21.603], [-1.684, 2.315, 21.605], [-4.319, 3.638, 21.603], [1.687, 5.647, 21.604], [-6.338, 6.3, 21.61], [-0.338, 8.305, 21.593], [-2.023, 7.516, 23.441], [-0.038, 1.487, 23.436], [-2.488, 4.008, 23.428], [-4.474, 10.037, 23.448], [-5.511, 7.962, 23.434], [-3.525, 1.929, 23.45], [-5.961, 4.453, 23.438], [0.053, 6.474, 23.439], [-3.996, 5.99, 23.426], [2.005, 7.984, 23.453], [-1.994, 9.986, 23.434], [0.003, 3.979, 23.415]]}}], "notes_on_the_results": {"notes": ["in cell 1 the two interfaces together are rich in the semiconductor's anions, as the search could choose among a face's endings and add atoms; a real contact with fewer to draw on could have another barrier", "the search could add or remove atoms at the chemical potentials given, as if from a reservoir, and the interface energy includes what that gained; had the two crystals been their only source, with pure elements left over or the alloy's proportions shifted, the same cells would give 1.63 J/m², or less if those elements reacted in turn", "along (001) this ordered alloy is a stack of pure planes, and the search tried only three of each face's four endings, so which parent compound's layer meets the contact, and a surplus of up to a plane, may come from that limit or from only a slight preference"]}, "run_times": ["structure search with the learned potential PET-MAD (171 atoms): 734 s on 16 vCPUs (AMD EPYC).", "r²SCAN relaxation in our DFT code (171 atoms): 269 s on 16 vCPUs (Intel Xeon).", "r²SCAN single point in our DFT code (171 atoms): 290 s on 60 vCPUs (AMD EPYC)."]}